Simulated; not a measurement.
{"formula": "C10H12F2O2S", "space_group": "P2_1", "property": "Bader charges", "method": {"name": "r²SCAN+rVV10, with Bader's analysis of the density", "program": "our DFT code", "known_error": "In our tests on over 100 crystals, our DFT code's and VASP's mean charges of an element differed by 0.01 e in the median, and by about 0.3 e at most, in perchlorates, where our DFT code's match a calculation with all the electrons."}, "notes": ["Sites are numbered by element in the order of the structure's list, and are given only where an element's atoms differ by 0.05 e or more.", "A Bader charge is not an oxidation state: in a salt it's usually smaller, and in an alloy it also counts how the atoms share the space.", "Our own script averages the atoms' charges, and gives any maximum of the density on a bond between two like atoms of a non-metal or metalloid to those atoms.", "The remaining notes are on the crystal's structure and ground state.", "In a crystal of molecules, the gap in r²SCAN+rVV10 was typically 35 to 45% narrower than by G₀W₀ in our tests."], "values": {"mean_charges_e": {"C": 0.12, "H": 0.12, "O": -1.27, "S": 1.3, "F": -0.68}, "charges_of_unlike_sites_e": {"C1": -0.03, "C2": -0.22, "C3": -0.14, "C4": -0.02, "C5": -0.04, "C6": 0.58, "C7": 1.12, "C8": -0.04, "C9": -0.01, "C10": -0.03, "H1": 0.08, "H2": 0.08, "H3": 0.1, "H4": 0.07, "H5": 0.09, "H6": 0.07, "H7": 0.05, "H8": 0.02, "H9": 0.12, "H10": 0.06, "H11": 0.04, "H12": 0.64, "O1": -1.35, "O2": -1.18}, "mean_basin_volumes_Å3": {"C": 9.5, "H": 5.9, "O": 16.8, "S": 15.3, "F": 15.7}}, "structure": {"cell": {"a": 4.636, "b": 10.022, "c": 10.743, "beta": 94.39}, "sites": [["C", "2a", 0.0026, 0, 0.0446], ["C", "2a", 0.0001, 0.9324, 0.1574], ["C", "2a", 0.0154, 0.0707, 0.3755], ["C", "2a", 0.1818, 0.3244, 0.8294], ["C", "2a", 0.1788, 0.4573, 0.0567], ["C", "2a", 0.1671, 0.119, 0.4975], ["C", "2a", 0.2392, 0.007, 0.5906], ["C", "2a", 0.3627, 0.2832, 0.9308], ["C", "2a", 0.3601, 0.3469, 0.0465], ["C", "2a", 0.4569, 0.7948, 0.8432], ["H", "2a", 0.0562, 0.6565, 0.6815], ["H", "2a", 0.0167, 0.1864, 0.541], ["H", "2a", 0.1781, 0.2718, 0.7415], ["H", "2a", 0.148, 0.0833, 0.0344], ["H", "2a", 0.1705, 0.5079, 0.6089], ["H", "2a", 0.1728, 0.5076, 0.146], ["H", "2a", 0.255, 0.851, 0.8295], ["H", "2a", 0.4008, 0.6904, 0.8571], ["H", "2a", 0.4005, 0.936, 0.5631], ["H", "2a", 0.5051, 0.1986, 0.9205], ["H", "2a", 0.4331, 0.3027, 0.2428], ["H", "2a", 0.5068, 0.7398, 0.4573], ["O", "2a", 0.3037, 0.8463, 0.3583], ["O", "2a", 0.4245, 0.1846, 0.4714], ["S", "2a", 0.2553, 0.9736, 0.2847], ["F", "2a", -0.0075, 0.9387, 0.6144], ["F", "2a", 0.3421, 0.0638, 0.7018]], "relaxed_in": "r²SCAN+rVV10", "starting_structure": "a measured one from the Crystallography Open Database"}, "ground_state": {"method": "r²SCAN+rVV10", "program": "our DFT code", "energy_above_hull_meV_per_atom": 221, "magnetic_order": "none"}, "notes_on_the_results": {"notes": ["The remaining notes are on the crystal's structure and ground state.", "Its volume ends 7% smaller than in the measured structure from which it began. The calculation leaves out thermal and zero-point expansion."]}, "run_times": {"this_property": ["Our DFT code, r²SCAN+rVV10 single point with Bader charges (54 atoms, 84 k-points): 40 s on 16 vCPUs (AMD EPYC)."]}}